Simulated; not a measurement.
{"formula": "CuCoCrO4", "space_group": "P4_122", "property": "relaxed structure and formation energy", "method": {"name": "r²SCAN+U (U = 3 eV on Cu, 2.3 eV on Co and 1 eV on Cr)", "program": "dft", "known_error": "On oxides, oxysalts and halides of mono- and divalent Cu in our tests, each left out of the fit of its elements' energies, it missed measured formation enthalpies by 0.02 eV per atom on average. Its competing phases and elements may have used any of our builds. Put on one zero, their energies agreed within 0.13 meV per atom in nine of ten, but about one magnetic run in fifty ended in another state."}, "notes": ["A learned potential took the relaxation's first steps, and DFT finished it. No distortion of lower symmetry was looked for, except any that an order of spins or orbitals brings, so the crystal may be unstable against one.", "The hull is built from a list of measured and predicted phases of these elements, in the same method. Most of those were relaxed by a learned potential and then loosely by DFT, which in a few left the potential's cell as it was.", "The energies of the metals with a U, and of O₂, F₂ and Cl₂, each have a shift that is fitted to measured formation enthalpies.", "A label such as O1 counts that element's sites, in the structure's order.", "The formation energy is relative to Cu's fitted energy, Co's fitted energy, Cr's fitted energy and O₂'s fitted energy.", "Our list of phases has no other structure of this formula, so none was compared.", "In our tests on ten oxides and oxychlorides of divalent Cu, the gap in r²SCAN with a U missed measured ones by 0.4 eV on average, and was from 1.0 too narrow to 0.4 too wide.", "r²SCAN+U can choose the wrong magnetic order, or give one to a crystal that really has none.", "Where Cu is beyond divalent, the gap and the moments can be false: r²SCAN with a U gave both to LaCuO₃, whose films are paramagnetic metals (Wang et al., arXiv:2504.07369, 2025)."], "caution": "Some of these results are doubtful; see the notes after them.", "values": {"formation_energy_eV_per_atom": -1.506, "energy_above_hull_meV_per_atom": 31, "band_gap_eV": 0.59, "gap_is_direct": false, "least_direct_gap_eV": 0.67, "density_g_per_cm3": 5.84, "volume_Å3_per_atom": 9.68, "magnetic_order": "ferrimagnetic", "kind_of_order_is_decided_in_this_method": true, "net_moment_μB_per_formula_unit": 2.0, "dimensions_of_bonding": 3, "is_polar": false, "nearest_neighbours_Å": {"Co–O": 1.91, "Cu–O": 1.94, "Cr–O": 1.97}, "neighbours": {"Cu": "4 O (2 at 1.94 and 2 at 1.97 Å) [CuO₄ tetrahedron, angles 103 to 123°]", "Co": "6 O (4 at 1.91 and 2 at 1.93 Å) [CoO₆ octahedron, angles 82 to 98°]", "Cr": "6 O (4 at 1.97 and 2 at 1.99 Å) [CrO₆ octahedron, angles 79 to 102°]", "O1": "2 Co at 1.91 Å, 1 Cu at 1.94 Å and 1 Cr at 1.97 Å", "O2": "1 Co at 1.93 Å, 2 Cr at 1.97 and 1.99 Å and 1 Cu at 1.97 Å"}, "shortest_distances_of_other_pairs_Å": {"Co–Co": 2.81, "Co–Cr": 2.84, "Cr–Cr": 2.89, "Cu–Co": 3.22, "Cu–Cr": 3.24, "Cu–Cu": 3.52}, "lowest_mixture_of_other_formulas": [{"formula": "CuO", "space_group": "C2/c", "share_of_atoms": 0.286, "formation_energy_eV_per_atom": -0.813, "structure_is_from": "the Materials Project"}, {"formula": "Co3O4", "space_group": "Fd-3m", "share_of_atoms": 0.25, "formation_energy_eV_per_atom": -1.309, "structure_is_from": "the Materials Project"}, {"formula": "CoCr2O4", "space_group": "Fd-3m", "share_of_atoms": 0.25, "formation_energy_eV_per_atom": -2.13, "structure_is_from": "the Materials Project"}, {"formula": "CrO2", "space_group": "P4_2/mnm", "share_of_atoms": 0.214, "formation_energy_eV_per_atom": -2.077, "structure_is_from": "the Materials Project"}], "energy_above_that_mixture_meV_per_atom": 31}, "structure": {"cell": {"a": 5.954, "c": 7.646}, "sites": [["Cu", "4c", 0.2478, 0.2478, 0.375], ["Co", "4a", 0, 0.2451, 0], ["Cr", "4b", 0.5, 0.2431, 0], ["O", "8d", 0.0344, 0.2429, 0.751], ["O", "8d", 0.2444, 0.4581, 0.0058]], "relaxed_in": "r²SCAN+U (U = 3 eV on Cu, 2.3 eV on Co and 1 eV on Cr)", "before_relaxation": {"source": "a calculated one from the Open Quantum Materials Database", "space_group": "P4_122", "cell": {"a": 5.925, "c": 7.793}, "sites": [["Cu", "4c", 0.2487, 0.2487, 0.375], ["Co", "4a", 0, 0.243, 0], ["Cr", "4b", 0.5, 0.2411, 0], ["O", "8d", 0.0286, 0.2409, 0.7539], ["O", "8d", 0.243, 0.46, 0.0045]]}}, "notes_on_the_results": {"notes": ["Through its 4 O, Cu shares corners with 6 Co and 6 Cr. Through its 6 O, Co shares edges with 2 Co and 4 Cr, and corners with 6 Cu. Through its 6 O, Cr shares edges with 4 Co and 2 Cr, and corners with 6 Cu.", "Occupations of the d shells' natural orbitals, out of 1 for each spin, with U = 2.3 eV on Co and 1 eV on Cr and 3 eV on Cu: Cu, majority 1.00, 0.99 × 4 and minority 0.99 × 4, 0.36; Co, majority 0.99 × 2, 0.98, 0.35 × 2 and minority 1.00, 0.99 × 2, 0.32 × 2; Cr, majority 0.98, 0.97, 0.96, 0.32 × 2 and minority 0.25, 0.24, 0.10, 0.09, 0.08.", "The electrons with a U may settle in several states, and this is the lowest that a search found in this cell.", "The band gap is indirect, from a point near k = (0.5, 0.47, 0.29) to Γ. Both edges of the gap belong to the majority spin. The least direct gap within one spin lies at Γ. Here k is in the reciprocal axes of the conventional cell."]}, "run_times": {"relaxation_and_ground_state": ["The learned potential PET-OMat, first guess at the structure, which DFT may not use (28 atoms): 9 s on 4 vCPUs (AMD EPYC).", "r²SCAN+U single point (28 atoms, 36 k-points, spin-polarised): 3.4 min on 4 vCPUs (AMD EPYC).", "r²SCAN+U search for the lowest filling of the orbitals, 3 runs (28 atoms, 8 k-points, spin-polarised, light settings): 62 s to 20 min each on 4 vCPUs (AMD EPYC), summing to 34 min.", "r²SCAN+U single point, 5 runs (28 atoms): from 26 s (64 k-points, light settings) to 87 s (36 k-points, spin-polarised) on 4 vCPUs (AMD EPYC), summing to 4.0 min.", "r²SCAN+U single point, 18 runs (spin-polarised): from 17 s (28 atoms, 64 k-points, light settings) to 2.9 min (28 atoms, 96 k-points, light settings) on 16 vCPUs (AMD EPYC), summing to 18 min.", "r²SCAN+U relaxation, 6 runs (28 atoms, spin-polarised): from 55 s (64 k-points, 9 steps) to 2.8 min (64 k-points, 7 steps) on 16 vCPUs (AMD EPYC), summing to 7.9 min.", "r²SCAN+U single point with band energies, 2 runs (28 atoms, 150 k-points, spin-polarised): 30 s (bands at 9 k-points) and 57 s (bands at 80 k-points) on 16 vCPUs (AMD EPYC).", "Together these used 10 vCPU-hours."]}}